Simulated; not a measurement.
{"formula": "KHgSb", "space_group": "P6_3/mmc", "property": "Seebeck coefficient against doping and temperature", "of": {"carriers": "electrons"}, "method": {"name": "Boltzmann equation at a constant relaxation time, on r²SCAN's bands with spin–orbit coupling and without rVV10", "program": "The DFT code and BoltzTraP2 26.3.1", "known_error": "In our tests on 18 doped crystals with gaps under 1 eV in r²SCAN, it missed 76 measured coefficients by 24 μV/K in the median, and nine in ten by under 100. Our checks add no k-points between the lines that a note describes, so a value can occasionally be off by several times what they show, above all where many bands cross near an edge, as in a supercell."}, "notes": ["The undoped values hang on the gap, and the coefficient above all on the assumption that electrons and holes have the same relaxation time.", "Each mass is that of one parabolic band with as many electrons and the same conductivity or Seebeck coefficient. Those are of the electrons alone, and count the undoped crystal's own among them.", "While one sign of carrier conducts, the coefficient depends on how the relaxation time changes with energy, and not on its length. The second set of values has scattering in proportion to the density of states, which in doped crystals missed measurements by more, nearly always falling short, and sometimes had the wrong sign.", "The highest power factor is sought among the dopings of 10¹⁷ to 10²¹ per cm³ that give the coefficient the carriers' own sign, and leave the Fermi level within 0.5 eV of the gap.", "Doping only moves the Fermi level in the static crystal's bands, which is crude at 10²¹ per cm³. Phonon drag and polarons are left out, and whether the crystal can be so doped or so heated isn't calculated.", "The remaining notes are on the crystal's structure and ground state.", "The ground state's two gaps alone don't show whether spin–orbit coupling has inverted the bands."], "caution": "Some of these results are doubtful; see the notes after them.", "values": {"net_doping_per_cm3": [1e+18, 1e+19, 1e+20, 1e+21], "seebeck_coefficient_microvolt_per_K": {"300 K": [-266, -155, -47, null], "600 K": [-127, -173, -87, null], "900 K": [-105, -128, -115, null]}, "seebeck_coefficient_with_scattering_by_density_of_states_microvolt_per_K": {"300 K": [-271, -116, -16, null], "600 K": [-191, -159, -46, null], "900 K": [-155, -146, -73, null]}, "seebeck_coefficient_by_axis_microvolt_per_K": {"a": {"300 K": [-267, -155, -47, null], "600 K": [-129, -174, -88, null], "900 K": [-107, -130, -116, null]}, "c": {"300 K": [-195, -144, -9, null], "600 K": [-16, -103, -28, null], "900 K": [29, -5, -38, null]}}, "conductivity_over_relaxation_time_1e18_per_ohm_m_s": {"300 K": [0.26, 2.0, 18, null], "600 K": [1.7, 2.6, 17, null], "900 K": [4.6, 5.2, 17, null]}, "conductivity_over_relaxation_time_by_axis_1e18_per_ohm_m_s": {"a": {"300 K": [0.38, 2.9, 26, null], "600 K": [2.5, 3.9, 25, null], "900 K": [6.8, 7.7, 25, null]}, "c": {"300 K": [0.014, 0.098, 0.55, null], "600 K": [0.095, 0.12, 0.47, null], "900 K": [0.21, 0.22, 0.41, null]}}, "undoped_seebeck_coefficient_microvolt_per_K": {"300 K": -160, "600 K": -116, "900 K": -102}, "undoped_seebeck_coefficient_with_scattering_by_density_of_states_microvolt_per_K": {"300 K": -317, "600 K": -194, "900 K": -155}, "undoped_seebeck_coefficient_by_axis_microvolt_per_K": {"a": {"300 K": -165, "600 K": -118, "900 K": -104}, "c": {"300 K": 13, "600 K": -1, "900 K": 33}}, "undoped_conductivity_over_relaxation_time_1e18_per_ohm_m_s": {"300 K": 0.14, "600 K": 1.7, "900 K": 4.6}, "undoped_conductivity_over_relaxation_time_by_axis_1e18_per_ohm_m_s": {"a": {"300 K": 0.21, "600 K": 2.4, "900 K": 6.8}, "c": {"300 K": 0.0099, "600 K": 0.094, "900 K": 0.21}}, "undoped_carriers_of_each_sign_per_cm3": {"300 K": 5.6e+17, "600 K": 6.8e+18, "900 K": 2e+19}, "fermi_level_above_the_conduction_band_bottom_eV": {"300 K": [-0.03, 0.05, 0.24, null], "600 K": [-0.01, 0.02, 0.23, null], "900 K": [0.01, 0.04, 0.21, null]}, "conductivity_mass_in_electron_masses": {"300 K": [0.14, 0.14, 0.16, null], "600 K": [0.15, 0.15, 0.17, null], "900 K": [0.16, 0.16, 0.17, null]}, "seebeck_mass_in_electron_masses": {"300 K": [0.3, 0.3, 0.34, null], "600 K": [0.31, 0.31, 0.33, null], "900 K": [0.32, 0.32, 0.32, null]}, "highest_power_factor_over_relaxation_time_1e10_W_per_m_K2_s": {"300 K": 4.8, "600 K": 14, "900 K": 22}, "doping_at_that_power_factor_per_cm3": {"300 K": 2e+19, "600 K": 6e+19, "900 K": 9e+19}, "seebeck_coefficient_at_that_power_factor_microvolt_per_K": {"300 K": -127, "600 K": -114, "900 K": -119}, "gap_of_these_bands_eV": 0.17}, "structure": {"cell": {"a": 4.823, "c": 9.941}, "sites": [["K", "2a", 0, 0, 0], ["Hg", "2c", "1/3", "2/3", 0.25], ["Sb", "2d", "1/3", "2/3", 0.75]], "relaxed_in": "r²SCAN+rVV10", "starting_structure": "a calculated one from the Materials Project"}, "ground_state": {"method": "r²SCAN+rVV10", "program": "dft", "energy_above_hull_meV_per_atom": 0, "magnetic_order": "none"}, "notes_on_the_results": {"notes": ["The undoped crystal's own electrons and holes change the coefficient by 10 μV/K or more up to 10¹⁸ per cm³ at 300 K, up to 10¹⁹ at 600 K and up to 10¹⁹ at 900 K, and the second set's often at heavier doping and lower temperature too. Those values hang on the gap, and on giving electrons and holes the same relaxation time. r²SCAN usually makes a gap too narrow. HSE06 gives these bands a gap of 0.29 eV.", "The bands have a gap of 0.17 eV, against an overlap of 0.09 eV without spin–orbit coupling.", "Within 0.3 eV of their bottom, the conduction bands have minima at Γ (one valley).", "The sums count the calculated bands' states within 1.2 eV of the band edges, with BoltzTraP2's limit on the Fermi function's argument (fd._FD_XMAX) set to 60. For the second set, our script finds the mean squared velocity at each energy in bins of 0.005 meV, on up to eight randomly shifted k-meshes.", "BoltzTraP2 interpolated the bands from 187 k-points that symmetry leaves distinct, and misses further points near the edges by about 1 meV. The crystal's lattice planes lie up to 9.9 Å apart, so each k-point near a band edge was put on a line of 16 across the zone, at right angles to those planes. As a check, the sums were repeated with lines of half as many, and with a Fourier series that is smoother from one line to the next, and on a coarser mesh of the interpolated bands, each time with other random shifts. That changes the given tables of Seebeck coefficients and conductivities by 4% or less, with a coefficient's size taken as at least 86 μV/K and at most 500.", "If the real crystal has a gap, even HSE06 may leave it too narrow or closed, since the structure was relaxed without one, which can move the bonds that set it.", "A null Seebeck coefficient at one doping is where the Fermi level would lie over 0.5 eV beyond the gap, which wasn't calculated.", "The values without an axis are for grains of all orientations side by side. It can conduct under 5% as well along c as it does at best, so the coefficient there is of little use, and a few carriers of the other sign can set it.", "The remaining notes are on the crystal's structure and ground state.", "The ground state's bands, in r²SCAN+rVV10, touch or overlap only slightly, and that functional can close a real gap."]}, "run_times": {"this_property": ["r²SCAN single point, 3 runs (6 atoms): from 7 s (75 k-points) to 14 s (500 k-points) on 4 vCPUs (Intel Xeon), summing to 33 s.", "r²SCAN single point with band energies, 3 runs (6 atoms, 256 k-points): from 16 s (bands at 20 k-points) to 28 s (bands at 115 k-points) on 4 vCPUs (Intel Xeon), summing to 62 s.", "r²SCAN single point with band energies (6 atoms, 256 k-points, bands at 309 k-points): 20 s on 16 vCPUs (Intel Xeon).", "r²SCAN+SOC single point with band energies, 4 runs (6 atoms, 405 k-points): from 9 s to 31 s (both of those: bands at 44 k-points) on 16 vCPUs, summing to 68 s.", "r²SCAN+SOC single point with band energies (6 atoms, 405 k-points, bands at 77 k-points): 2.3 min on 4 vCPUs (Intel Xeon).", "BoltzTraP2, band interpolation and Boltzmann transport, 4 runs (6 atoms, 7 bands): from 16 s to 37 s (both of those: 187 irreducible k-points) on 4 vCPUs (AMD EPYC), summing to 1.7 min.", "BoltzTraP2, band interpolation and search for valleys (6 atoms, 7 bands, 116 irreducible k-points): 7 s on 4 vCPUs (AMD EPYC).", "Together these used 46 vCPU-minutes."]}}